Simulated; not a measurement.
{"formula": "Ca7Bi3O2", "space_group": "Cmmm", "property": "one free layer's structure and bands, and the energy to peel it off the crystal", "method": {"name": "r²SCAN+rVV10", "program": "dft", "known_error": "In our tests its exfoliation energies lay within the wide scatter of measurements for three crystals and 35% under the one measurement for a fourth, and of gapless layers only graphene has been compared, whose work function it put 0.3 eV too low."}, "notes": ["The layer's values leave out spin–orbit coupling.", "The layer was relaxed with about 14 Å of vacuum between its images, keeping its symmetry, and wasn't tested for distortions or unstable vibrations. Its cell is converged to about 0.3% by its stress, with any steps made between relaxations in fixed cells.", "The space group and the ground state are the bulk crystal's, as are the sizes of the errors in the later notes, though their warnings about the method hold for the layer too."], "caution": "Some of these results are doubtful; see the notes after them.", "values": {"exfoliation_energy_meV_per_Å2": 36.2, "exfoliation_energy_meV_per_atom": 68, "layer_band_gap_eV": 0.0, "layer_states_at_fermi_level_per_eV_per_atom": 0.26, "layer_work_function_eV": 2.23, "layer_magnetic_order": "none", "layer_thickness_between_outermost_nuclei_Å": 10.21, "layer_strain_when_freed_percent": {"least": -1.9, "greatest": 1.1}, "layer_spacing_in_the_crystal_Å": 13.16, "shortest_contact_between_layers_Å": 3.62}, "structure": {"free_layer": {"layer_group_in_its_standard_setting": "p4/mmm", "cell": {"a": 4.71, "b": 4.71, "gamma": 90.0}, "columns": ["element", "x", "y", "height_Å"], "atoms": [["Ca", 0.0, 0.0, -5.104], ["Ca", 0.0, 0.5, -2.478], ["Ca", 0.5, 0.0, -2.478], ["Ca", 0.0, 0.0, 0.0], ["Ca", 0.0, 0.5, 2.478], ["Ca", 0.5, 0.0, 2.478], ["Ca", 0.0, 0.0, 5.104], ["Bi", 0.5, 0.5, -4.822], ["Bi", 0.5, 0.5, 0.0], ["Bi", 0.5, 0.5, 4.822], ["O", 0.0, 0.0, -2.404], ["O", 0.0, 0.0, 2.404]], "relaxed_in": "r²SCAN+rVV10"}, "bulk_crystal": {"cell": {"a": 4.802, "b": 26.318, "c": 4.657}, "sites": [["Ca", "2a", 0, 0, 0], ["Ca", "4i", 0, 0.1985, 0], ["Ca", "4i", 0, 0.4054, 0], ["Ca", "4j", 0, 0.0957, 0.5], ["Bi", "2c", 0.5, 0, 0.5], ["Bi", "4j", 0, 0.3165, 0.5], ["O", "4i", 0, 0.0897, 0]], "relaxed_in": "r²SCAN+rVV10", "starting_structure": "a calculated one from the Alexandria database"}}, "ground_state": {"method": "r²SCAN+rVV10", "program": "dft", "energy_above_hull_meV_per_atom": 114, "magnetic_order": "none"}, "notes_on_the_results": {"notes": ["Those differ slightly, which adds to the error of any difference between the runs, and can by itself fail a check.", "The crystal's layers may have a better stacking, from which peeling would take more, but the search for it didn't settle.", "The shortest contact between the crystal's layers is Ca–Ca, which may be partly a chemical bond, unlike those in the van der Waals crystals of our tests."]}, "run_times": {"this_property": ["r²SCAN+rVV10 single point, 19 runs (12 atoms, 720 k-points): 24 to 57 s each on 16 vCPUs (AMD EPYC), summing to 13 min.", "r²SCAN+rVV10 single point (12 atoms, 144 k-points, cell with vacuum): 24 s on 16 vCPUs (AMD EPYC).", "r²SCAN+rVV10 single point (12 atoms, 144 k-points, cell with vacuum): 48 s on 4 vCPUs (AMD EPYC).", "r²SCAN+rVV10 relaxation in a fixed cell, 4 runs (12 atoms, 144 k-points, cell with vacuum): from 74 s (4 steps) to 2.0 min (5 steps) on 16 vCPUs (AMD EPYC), summing to 6.6 min.", "r²SCAN+rVV10 single point with band energies (12 atoms, 144 k-points, bands at 62 k-points, cell with vacuum): 25 s on 16 vCPUs (AMD EPYC).", "Together these used 5.4 vCPU-hours."]}}